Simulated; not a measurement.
{"property": "the formation energy and dipole of a step, from a vicinal face", "crystal": "fcc Co", "terrace": "(100)", "step": "the step along [010]", "vicinal_face": "(501)", "PBEsol_sizes_ang": {"terraces' width": 8.66, "step's period": 3.46, "step's height": 1.73}, "series": ["The step along [010] on fcc Co(100), by the terraces' width", "The step along [010] between (100) terraces, on the (501) faces of fcc crystals, by the crystal"], "method": "Plane-wave PAW DFT in VASP 6.6.1, in r²SCAN+rVV10, PBEsol, RPBE and LDA, with the dataset Co (made for PBE), a cutoff of 400 eV and 0.3 eV of first-order Methfessel–Paxton smearing, from which the energies are extrapolated to none. In rVV10, b is 11.95. PBEsol relaxed the atoms, keeping their symmetry, until no force passed 0.008 eV/Å, with rough real-space projectors and 30 k-points in the whole zone. Each method's energy is a single point on that structure, stretched to the method's own bulk lattice, on 128 k-points in PBEsol and as dense a mesh in the others. Each slab's energy includes a small correction for the truncation of its Ewald sum. The runs began ferromagnetic, with collinear spins. There is no spin–orbit, zero-point or thermal term. No reconstruction was tried, though some real faces and edges have one.", "definitions": "A vicinal face is a regular staircase of terraces and steps, each one layer high. The step's energy is the face's energy less that of its terraces, for each period or length of step, so it includes the steps' interaction at this spacing. The terraces' part is read from a straight line through the energies of relaxed flat slabs of 5 to 15 layers, whose single points have 2048 k-points, at as many Co atoms for the area projected on the terrace. That fit, and the mean that gives the terrace's work function, weight the thicker slabs more. The dipole is the fall in the work function from the flat terrace's, times the face's area for each period of step and the vacuum's permittivity, and is positive with its positive end outward. Each slab was cut from the bulk crystal with a centre of inversion, so that its two faces are alike, and no atom is held. Lengths are in Å, and atoms are listed from the outermost in. Neighbours are those within 2.94 Å as cut. An atom's move and the mean change in its distances to them are from the slab as cut. Its d centre is the mean energy of its filled d states, relative to the Fermi level. Its moment is that within its PAW sphere.", "known_errors": "This method missed our check against 13 measured step energies, some of which are free energies at high temperature. r²SCAN+rVV10's median error was 17% (PBEsol 11%, LDA 14%, RPBE 41%), within our mark of 20%, but only 61% of clearly different pairs came in the right order, where we asked for 80%. Its eight values on Cu, Ag, Pt and Pb were all within 20%, and two on TiN(100) within 31%. On Nb(110) it was five times the measured value, whose surface probably held oxygen. Its dipoles were 28% under the measured one on Cu(111), and 76% under on Pt(111). In PBEsol tests, steps' energies on Cu(111), Cu(100), Ru(0001), Mo(110) and Ir(111) stayed within ±1.5% in slabs 16 to 24 Å thick. Al's were up to 17% higher at 18 Å than at 24 Å with a denser k-mesh and wider smearing, and their dipoles were up to 3.5 times as large, or of the other sign. From 24 to 36 Å, four of Al's then stayed within ±3%, though their dipoles still moved by 10 to 28%. One on Ir(110) varied by ±9% from 18 to 30 Å, one on Pb(100) by ±10% from 18 to 24 Å, and one on Pb(111) by ±13% from 18 to 36 Å. On wide terraces of Cu and Ag, a k-mesh 1.7 times as dense each way moved them by 1 to 3%. Relaxing in each method moved those on Cu, Ru, Mo and TiN(100) by at most 0.5%. None of 13 steps found a lower structure when shaken in a cell twice as long. For cobalt, r²SCAN+rVV10 may be unreliable. Unlike PBEsol, RPBE and the LDA, it puts the fcc crystal below the hcp one in our runs, and its energies of steps on fcc Co(100) are 53 to 71% above PBEsol's.", "step_energy_meV_per_period": {"r²SCAN+rVV10": 636, "PBEsol": 409, "RPBE": 367, "LDA": 417}, "step_energy_meV_per_ang": {"r²SCAN+rVV10": 181.6, "PBEsol": 118.0, "RPBE": 103.3, "LDA": 121.6}, "agreement": "The methods agree on its sign, and their range is 59% of their mean.", "changes_in_PBEsol's_energy_per_period_in_numerical_checks": {"a slab about 13 Å thick in place of 18": "+1 meV (0%)", "a k-mesh about 1.25 times as coarse each way": "+3 meV (1%)", "the two flat slabs of the nearest thicknesses in place of the line through all": "+1 meV (0%)"}, "vicinal_face's_surface_energy_J_per_m2": {"r²SCAN+rVV10": 3.047, "PBEsol": 3.096, "RPBE": 2.33, "LDA": 3.385}, "vicinal_face's_work_function_eV": {"r²SCAN+rVV10": 4.32, "RPBE": 4.21, "LDA": 4.9}, "step_dipole_debye_per_period": {"r²SCAN+rVV10": 0.107, "RPBE": 0.121, "LDA": 0.163}, "left_out": "That work function and the dipole aren't given in PBEsol, where the runs met their tolerance on the energy before the densities had settled enough for those.", "in_PBEsol": {"missing_neighbours_per_period_beyond_the_terraces'": 2.0, "estimate_from_the_terrace's_energy_and_square_roots_of_neighbour_counts_meV_per_period": 614, "fall_in_the_step's_energy_by_relaxation_meV_per_period": 59, "slab": {"face": "(501)", "atoms": {"Co": 52}, "thickness_in_the_terrace's_layers": 10.4, "cell_ang": [[3.462, 0.0, 0.0], [0.0, 8.827, 0.0], [0.0, 0.0, 29.3]], "upper_face's_atoms_that_lack_neighbours": ["Co at 0.87 7.93 23.18; 6 neighbours; moved by +0.00 -0.05 -0.12; bonds -3.0%; d centre -2.08 eV; 1.90 μB", "Co at 2.60 6.29 22.89; 8 neighbours; moved by +0.00 +0.00 -0.08; bonds -1.6%; d centre -2.06 eV; 1.77 μB", "Co at 0.87 4.57 22.59; 8 neighbours; moved by +0.00 -0.01 -0.04; bonds -0.8%; d centre -2.04 eV; 1.80 μB", "Co at 2.60 2.88 22.25; 8 neighbours; moved by +0.00 +0.00 -0.04; bonds -0.9%; d centre -2.09 eV; 1.82 μB", "Co at 0.87 1.17 21.97; 9 neighbours; moved by +0.00 -0.02 +0.02; bonds -0.4%; d centre -2.09 eV; 1.75 μB", "Co at 2.60 8.33 21.64; 11 neighbours; moved by +0.00 +0.01 +0.03; bonds -0.7%; d centre -2.33 eV; 1.65 μB"]}}, "terrace's_surface_energy_J_per_m2": {"r²SCAN+rVV10": 2.775, "PBEsol": 2.939, "RPBE": 2.19, "LDA": 3.225}, "terrace's_work_function_eV": {"r²SCAN+rVV10": 4.45, "PBEsol": 4.78, "RPBE": 4.36, "LDA": 5.1}, "bulk_lattices_ang": {"r²SCAN+rVV10": {"a": 3.503}, "PBEsol": {"a": 3.462}, "RPBE": {"a": 3.552}, "LDA": {"a": 3.426}}, "bulk_moments_muB": {"r²SCAN+rVV10": 1.88, "PBEsol": 1.62, "RPBE": 1.7, "LDA": 1.53}, "run_times": ["r²SCAN+rVV10 fit of a bulk lattice, in VASP (1 atoms): 258 s on 16 vCPUs (AMD EPYC).", "PBEsol fit of a bulk lattice, in VASP (1 atoms): 46 s on 16 vCPUs (Intel Xeon).", "RPBE fit of a bulk lattice, in VASP (1 atoms): 104 s on 16 vCPUs (AMD EPYC).", "LDA fit of a bulk lattice, in VASP (1 atoms): 99 s on 16 vCPUs (AMD EPYC).", "PBEsol relaxation of a slab, in VASP, 2 runs (38 to 52 atoms): 2,641 to 3,594 s each on 32 vCPUs (AMD EPYC).", "r²SCAN+rVV10 single point of a slab, in VASP (52 atoms): 14,130 s on 32 vCPUs (AMD EPYC).", "PBEsol relaxation of a slab, in VASP, 11 runs (5 to 15 atoms): 171 to 1,875 s each on 16 vCPUs (AMD EPYC, Intel Xeon).", "r²SCAN+rVV10 single point of a slab, in VASP, 12 runs (5 to 15 atoms): 587 to 11,012 s each on 16 vCPUs (AMD EPYC, Intel Xeon).", "PBEsol single point of a slab, in VASP, 3 runs (38 to 52 atoms): 3,829 to 6,607 s each on 32 vCPUs (AMD EPYC).", "PBEsol single point of a slab, in VASP, 14 runs (5 to 15 atoms): 265 to 3,512 s each on 16 vCPUs (AMD EPYC, Intel Xeon).", "RPBE single point of a slab, in VASP (52 atoms): 7,470 s on 32 vCPUs (AMD EPYC).", "RPBE single point of a slab, in VASP, 11 runs (5 to 15 atoms): 239 to 3,030 s each on 16 vCPUs (AMD EPYC, Intel Xeon).", "LDA single point of a slab, in VASP (52 atoms): 7,888 s on 32 vCPUs (AMD EPYC).", "LDA single point of a slab, in VASP, 12 runs (5 to 15 atoms): 192 to 3,329 s each on 16 vCPUs (AMD EPYC, Intel Xeon)."]}